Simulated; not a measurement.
{"formula": "Cd2Ta2O7", "space_group": "Fd-3m", "property": "band gap", "method": {"name": "HSE06, without phonons or spin–orbit coupling, but for the values that name the coupling", "program": "dft", "known_error": "In our tests on 25 oxides of early transition metals to which it gave 2 to 4 eV, HSE06 missed the measured gap, mostly an edge of absorption, by 0.4 eV on average, and was usually too wide."}, "notes": ["The change that spin–orbit coupling makes to the gap is from HSE06 made self-consistent with it."], "structure": {"origin_choice": 2, "cell": {"a": 10.391}, "sites": [["Cd", "16c", 0, 0, 0], ["Ta", "16d", 0.5, 0.5, 0.5], ["O", "8a", 0.125, 0.125, 0.125], ["O", "48f", 0.4321, 0.125, 0.125]], "relaxed_in": "r²SCAN", "starting_structure": "a measured one from the Crystallography Open Database"}, "values": {"band_gap_eV": 3.64, "gap_type": "indirect", "valence_top_at": "L", "conduction_bottom_at": "Γ", "least_direct_gap_eV": 4.09, "least_direct_gap_at": "Γ", "band_gap_with_spin_orbit_eV": 3.62, "least_direct_gap_with_spin_orbit_eV": 4.05}, "measured": ["Measured: band gap 3.35 eV."], "ground_state": {"method": "r²SCAN", "program": "dft", "energy_above_hull_meV_per_atom": 0, "band_gap_eV": 2.65, "band_gap_with_spin_orbit_eV": 2.63, "magnetic_order": "none"}, "run_times": {"this_property": ["HSE06 single point with band energies, 2 runs (22 atoms): 14 s (16 k-points, bands at 1 k-point) and 27 s (3×3×3 k-mesh, bands at 3 k-points) on 16 vCPUs (AMD EPYC).", "HSE06+SOC single point with band energies (22 atoms, 16 k-points, bands at 1 k-point): 92 s on 32 vCPUs (Intel Xeon).", "Together these used 60 vCPU-minutes."]}}